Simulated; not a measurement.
{"formula": "PO2F", "space_group": "P2_12_12_1", "property": "effective masses", "method": {"name": "r²SCAN+rVV10 without spin–orbit coupling or phonons, as the bare bands' conductivity masses, averaged over each edge's carriers at 300 K", "program": "The DFT code and BoltzTraP2 26.3.1", "known_error": "We have no test on bands as narrow as its holes', whose masses depend strongly on the functional, and whose real carriers often hop as small polarons, while in our tests the electrons' masses of 12 semiconductors were 8% off HSE06's."}, "notes": ["A carrier's mass is the harmonic mean over directions.", "The distance to the next band is the least at one k-point, among the states within 0.1 eV of the edge.", "Coordinates of k are in the reciprocal axes of the conventional cell.", "The remaining notes are on the crystal's structure and ground state.", "The gap in r²SCAN+rVV10 is typically 20 to 30% too narrow, by our tests."], "caution": "The crystal's structure or ground state is in some doubt; see the notes after the results.", "structure": {"cell": {"a": 4.597, "b": 4.745, "c": 8.902}, "sites": [["P", "4a", 0.3104, 0.1588, 0.0941], ["O", "4a", 0.134, 0.2812, 0.9558], ["O", "4a", 0.2365, 0.2608, 0.2421], ["F", "4a", 0.2192, 0.158, 0.5698]], "relaxed_in": "r²SCAN+rVV10", "starting_structure": "a calculated one from the Open Quantum Materials Database"}, "values": {"electron_mass_mₑ": 0.59, "electron_masses_by_direction_mₑ": {"along a": 0.54, "along c": 0.61, "along b": 0.62}, "electron_density_of_states_mass_mₑ": 0.58, "effective_density_of_conduction_states_at_300_K_per_cm3": 1.1e+19, "conduction_bottom_at": "Γ", "distance_to_the_next_conduction_band_eV": 1.27, "hole_mass_mₑ": 5.2, "hole_masses_by_direction_mₑ": {"along c": 4.8, "along b": 5.4, "along a": 5.5}, "hole_density_of_states_mass_mₑ": 9.7, "effective_density_of_valence_states_at_300_K_per_cm3": 7.6e+20, "valence_top_at": "zone-boundary point k = (0.5, 0.5, 0)", "distance_to_the_next_valence_band_eV": 0.0}, "ground_state": {"method": "r²SCAN+rVV10", "program": "dft", "energy_above_hull_meV_per_atom": 15, "magnetic_order": "none"}, "notes_on_the_results": {"notes": ["Two bands meet at the valence top.", "The remaining notes are on the crystal's structure and ground state.", "The crystal's relaxation moved far from the starting structure."]}, "run_times": {"this_property": ["r²SCAN+rVV10 single point with band energies, 5 runs (16 atoms, 48 k-points): from 9 s (bands at 60 k-points) to 23 s (bands at 320 k-points) on 16 vCPUs (AMD EPYC), summing to 88 s.", "r²SCAN+rVV10 single point with band energies, 2 runs (16 atoms, 48 k-points): 12 s (bands at 4 k-points) and 19 s (bands at 1 k-point) on 4 vCPUs (AMD EPYC).", "BoltzTraP2, band interpolation and Boltzmann transport (16 atoms, 6 bands, 550 irreducible k-points): 28 s on 4 vCPUs (AMD EPYC).", "Together these used 27 vCPU-minutes."]}}